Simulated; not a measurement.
{"formula": "HfZr9In2", "space_group": "P4/mmm", "property": "optical response and colour of a metal", "method": {"name": "r²SCAN", "program": "dft", "known_error": "In our tests on 21 metals, its reflectance near 633 nm missed the measured one by 4 percentage points in the median, but by 19 to 28 in copper, TiN and AuAl₂, and in an earlier test by 38 in VN."}, "notes": ["The spectrum is that of independent particles, without local fields or spin–orbit coupling. The free electrons' damping isn't calculated, but taken as 0.1 eV. The transitions between bands are smeared by 0.1 eV, and their lifetimes, which would smooth peaks and dips, are left out.", "A reflectance is a flat surface's at normal incidence, and the colour is that of its mirror reflection in daylight. They and ε are means over polarisations. The film is free-standing and has that mean ε, and the sunlight is AM1.5G. The sphere is far smaller than the wavelength, and a value for a range is a mean over photon energy.", "The lowest plasmon is taken as the first energy at which ε₁ rises through zero with an ε₂ under 2, or under 5 if that zero is sharp. The strongest peak of energy loss can lie far higher. Over 8 eV ε₁ often grazes zero, so the plasmon can be many eV wide, and another zero could have counted. Its energy hasn't been tested against measurement."], "structure": {"cell": {"a": 4.49, "c": 13.499}, "sites": [["Hf", "1a", 0, 0, 0], ["Zr", "1c", 0.5, 0.5, 0], ["Zr", "2e", 0, 0.5, 0.5], ["Zr", "2h", 0.5, 0.5, 0.3379], ["Zr", "4i", 0, 0.5, 0.1669], ["In", "2g", 0, 0, 0.3343]], "relaxed_in": "r²SCAN", "starting_structure": "a calculated one from the Alexandria database"}, "values": {"unscreened_plasma_energy_of_free_electrons_eV": 2.79, "least_unscreened_plasma_energy_over_polarisations_eV": 2.43, "polarisation_of_plasmon_and_onset": "across c", "lowest_plasmon_eV": 15.97, "interband_onset_eV": null, "reflectance_percent": {"450 nm": 54, "550 nm": 57, "633 nm": 60, "650 nm": 61}, "permittivity_at_633_nm": {"ε1": -5.5, "ε2": 22}, "interband_ε2": {"0.5 eV": 87, "0.75 eV": 72, "1 eV": 52, "1.25 eV": 45, "1.5 eV": 30, "2 eV": 21, "3 eV": 14, "5 eV": 7.2}, "plasmonic_quality_−ε1/ε2_at_633_nm": 0.25, "colour_CIELAB": {"L*": 80, "a*": 1, "b*": 3, "C*": 3}, "sunlight_absorbed_by_an_opaque_piece_percent": 37, "daylight_through_a_10_nm_film_percent": 23, "width_of_hyperbolic_range_eV": 0.0, "absorption_of_a_small_sphere_in_water_um2_per_um3": {"400 to 700 nm": 15, "700 to 1350 nm": 4.1}, "mean_interband_ε2_from_800_to_2500_nm": 56}, "ground_state": {"method": "r²SCAN", "program": "dft", "energy_above_hull_meV_per_atom": 30, "magnetic_order": "none"}, "notes_on_the_results": {"notes": ["The free electrons' plasma energy is 2.79 eV (3.0 across c and 2.4 along c). The plasmon is given for light polarised across c, where the crystal conducts best. That polarisation's ε₁ first rises through zero at 0.35 eV, but with an ε₂ of 108 that is too damped to count as a plasmon. The lowest zero that is sharp, or has little loss, is the plasmon at 15.97 eV.", "For light polarised across c, the ε₂ of the transitions between bands is already over 1 at 0.3 eV, the lowest energy that is looked at, so no onset is given. A clear window, in which it stays under 1 just above the plasmon, is looked for only where the plasmon lies under 5 eV.", "At 633 nm, depending on the polarisation, it reflects 61% across c and 58% along c, a contrast of 3 points.", "The absorption of a small sphere of it in water has no strong, clear peak between 0.5 and 5 eV, but rises to 69 μm² per μm³ by 5 eV. The sphere's plasmon needs ε₁ near −3.5 and a small ε₂.", "From 0.36 eV to 0.49 eV, ε₁ is negative for one polarisation and positive for another, and that is the widest of several such stretches. But to count as hyperbolic it has to be larger in size than ε₂ in both, and no such range is 0.05 eV wide. Within that stretch it comes nearest at 0.41 eV, where ε is 10 + 101i across c and −11 + 100i along c."]}, "run_times": {"this_property": ["r²SCAN single point with independent-particle optics (12 atoms, 256 k-points, 128-point k-mesh for the optics, 209 bands, k·p interpolation between the k-points): 2.4 min on 4 vCPUs (AMD EPYC)."]}}